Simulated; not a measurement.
{"formula": "Sr4V2O4(Se2O5)(SeO3)4", "space_group": "Fdd2", "property": "an insulator's optical gap, which is its quasiparticle gap less the exciton's binding", "method": {"name": "G₀W₀ with the Bethe–Salpeter equation, starting from the crystal as relaxed in r²SCAN", "program": "dft", "as_run": ["Optical gap by G₀W₀ and the Bethe–Salpeter equation, in the DFT code, from r²SCAN's states on its structure from r²SCAN. Spin–orbit coupling, phonons and the ions' screening are left out."], "by_quantity": ["optical gap: G₀W₀ and the Bethe–Salpeter equation, for the lowest exciton, which may be dark or indirect"], "in_general": "The lowest singlet exciton's binding energy is taken off G₀W₀'s gap from r²SCAN. Spin–orbit coupling, phonons and the ions' screening are left out. The result missed 45 measured optical gaps above 3 eV by 0.4 eV on average, against HSE06's 0.8. It averaged 0.3 eV too low above 5 eV. Those tests extrapolated the basis, where this calculation takes the DFT code's correction for it, and their errors needn't hold where compact d or f levels form a band edge. The DFT code calculates the quasiparticle levels and solves the equation. Our own scripts extrapolate both in k-points, apply the DFT code's correction for the incomplete basis, subtract the binding from the gap, and use the Wannier–Mott formula for an exciton that is too wide.", "caveats": ["No parameter was fitted to measurement, but r²SCAN is G₀W₀'s usual start here because it came nearest to measured gaps in tests, which may have included this crystal."]}, "notes": ["Optical gap by G₀W₀ and the Bethe–Salpeter equation, in the DFT code, from r²SCAN's states on its structure from r²SCAN. Spin–orbit coupling, phonons and the ions' screening are left out."], "caution": "Some of these results are doubtful; see the notes after them.", "structure": {"cell": {"a": 12.15, "b": 25.342, "c": 12.896}, "sites": [["Sr", "16b", 0.1076, 0.2142, 0], ["Sr", "16b", 0.1209, 0.3775, 0.9769], ["V", "16b", 0.1072, 0.1303, 0.2554], ["Se", "16b", 0.0992, 0.0617, 0.9579], ["Se", "16b", 0.1082, 0.4497, 0.7235], ["Se", "16b", 0.1233, 0.0235, 0.507], ["O", "8a", 0, 0, 0.44], ["O", "16b", 0.0156, 0.4236, 0.5312], ["O", "16b", 0.0339, 0.4056, 0.7978], ["O", "16b", 0.0388, 0.2131, 0.5551], ["O", "16b", 0.0474, 0.0524, 0.8367], ["O", "16b", 0.0585, 0.165, 0.1596], ["O", "16b", 0.0696, 0.0504, 0.6146], ["O", "16b", 0.0703, 0.1546, 0.3978], ["O", "16b", 0.0768, 0.2166, 0.802], ["O", "16b", 0.0808, 0.3279, 0.46], ["O", "16b", 0.0871, 0.3706, 0.1891]], "relaxed_in": "r²SCAN", "starting_structure": "a measured one from the Crystallography Open Database"}, "values": {"optical_gap_by_G₀W₀_and_the_Bethe–Salpeter_equation_in_eV": 2.97, "energy_of_the_lowest_direct_exciton_by_G₀W₀_and_the_Bethe–Salpeter_equation_in_eV": 2.97, "excess_of_the_least_direct_gap_over_the_band_gap_by_G₀W₀_before_the_exciton_in_eV": 0, "binding_energy_of_the_exciton_that_the_optical_gap_counts_in_eV": 2.12, "band_gap_by_G₀W₀_before_the_exciton_in_eV": 5.09, "is_found_to_have_a_dark_or_weak_lowest_exciton_with_no_bright_line_within_0.4_eV_(counted_as_no_if_its_brightness_isn't_calculated)": true}, "notes_on_the_results": {"notes": ["Band gap by G₀W₀: 5.09 eV, direct, at Γ. Other k-points, in another valley or along a flat band, lie so near an edge in energy that whether the gap is direct is too close to tell. Taken at face value, the conduction band is about as high at the zone-boundary point k = (0.5, 0.5, 0.5) as at Γ. Here k is in the reciprocal axes of the conventional cell.", "On r²SCAN's bands, all moved by one shift, the equation binds the lowest singlet exciton by 2.11 eV below the least direct gap, with an electronic permittivity of 3.13 in the random-phase approximation, after numerical corrections to the 2.07 and 2.06 eV that meshes of 2 and 9 k-points give. On G₀W₀'s own levels, by a run on a coarse mesh, that becomes 2.12 eV.", "The lowest singlet is dark. It sets the optical gap all the same, since it can still absorb a little, by itself or with a phonon. The first bright line lies about 1.0 eV above it.", "Optical gap: 2.97 eV, with a numerical error of about 0.26 eV. That error's share from the basis isn't measured for this crystal, but is taken as 40% of G₀W₀'s correction for it, and at least 0.25 eV.", "The compact d levels of V converge very slowly with the basis in GW, so where they form a band edge, the gap rests on the DFT code's correction for that basis, and may be off by a few tenths of an eV. But its accuracy isn't established for V, where the error may be larger."], "on_the_method": {"caveats": ["The compact d levels of V converge very slowly with the basis in GW, so where they form a band edge, the gap rests on the DFT code's correction for that basis, and may be off by a few tenths of an eV. But its accuracy isn't established for V, where the error may be larger."], "uncertainty_of_the_calculation": {"optical gap": "0.26 eV"}}}, "run_times": {"this_calculation": ["G₀W₀@r²SCAN quasiparticle energies with their ground state, 2 runs (66 atoms, 2,542 bands, 100 eV screening cutoff): 1.8 min (2×2×2 k-mesh) and 2.1 min (3 k-points) on 60 vCPUs (AMD EPYC).", "G₀W₀@r²SCAN quasiparticle energies without the basis correction, with their ground state (66 atoms, 2×2×2 k-mesh, 2,542 bands, 100 eV screening cutoff): 6.8 min on 60 vCPUs (Intel Xeon).", "G₀W₀@r²SCAN quasiparticle energies with the basis correction, with their ground state (66 atoms, 2×2×2 k-mesh, 1,566 bands, 101 eV screening cutoff): 5.9 min on 60 vCPUs (Intel Xeon).", "r²SCAN single point with band energies, 3 runs (66 atoms): from 17 s (9 k-points, bands at 1 k-point) to 99 s (45 k-points, bands at 53 k-points) on 16 vCPUs, summing to 3.0 min.", "r²SCAN DFPT permittivity and Born charges with their ground state (66 atoms, 12 k-points): 18 min on 16 vCPUs (AMD EPYC).", "BSE@r²SCAN singlet and triplet excitons with their ground state and RPA screening, 4 runs (66 atoms): from 3.1 min (2 k-points, 90 valence and 12 conduction bands, 797 empty bands in the screening, 50 eV screening cutoff) to 9.2 min (9 k-points, 90 valence and 12 conduction bands, 797 empty bands in the screening, 50 eV screening cutoff) on 16 vCPUs, summing to 26 min.", "BSE@G₀W₀@r²SCAN singlet exciton with its quasiparticle energies and ground state (66 atoms, 2 k-points, 90 valence and 12 conduction bands, 2,254 empty bands in the screening, 100 eV screening cutoff): 16 min on 16 vCPUs (AMD EPYC).", "Together these used 33 vCPU-hours."]}}